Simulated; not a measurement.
{"formula": "Hf2ZrSe", "space_group": "Cmcm", "property": "optical response and colour of a metal", "method": {"name": "r²SCAN", "program": "dft", "known_error": "In our tests on 21 metals, its reflectance near 633 nm missed the measured one by 4 percentage points in the median, but by 19 to 28 in copper, TiN and AuAl₂, and in an earlier test by 38 in VN."}, "notes": ["The spectrum is that of independent particles, without local fields or spin–orbit coupling. The free electrons' damping isn't calculated, but taken as 0.1 eV. The transitions between bands are smeared by 0.1 eV, and their lifetimes, which would smooth peaks and dips, are left out.", "A reflectance is a flat surface's at normal incidence, and the colour is that of its mirror reflection in daylight. They and ε are means over polarisations. The film is free-standing and has that mean ε, and the sunlight is AM1.5G. The sphere is far smaller than the wavelength, and a value for a range is a mean over photon energy.", "The lowest plasmon is taken as the first energy at which ε₁ rises through zero with an ε₂ under 2, or under 5 if that zero is sharp. The strongest peak of energy loss can lie far higher. Over 8 eV ε₁ often grazes zero, so the plasmon can be many eV wide, and another zero could have counted. Its energy hasn't been tested against measurement."], "structure": {"cell": {"a": 3.649, "b": 10.263, "c": 8.649}, "sites": [["Hf", "8f", 0, 0.136, 0.0412], ["Zr", "4c", 0, 0.4428, 0.25], ["Se", "4c", 0, 0.7276, 0.25]], "relaxed_in": "r²SCAN", "starting_structure": "a calculated one from the Alexandria database"}, "values": {"unscreened_plasma_energy_of_free_electrons_eV": 2.95, "least_unscreened_plasma_energy_over_polarisations_eV": 2.56, "polarisation_of_plasmon_and_onset": "along a", "lowest_plasmon_eV": 18.96, "interband_onset_eV": null, "reflectance_percent": {"450 nm": 48, "550 nm": 55, "633 nm": 56, "650 nm": 57}, "permittivity_at_633_nm": {"ε1": 0.94, "ε2": 24}, "interband_ε2": {"0.5 eV": 53, "0.75 eV": 41, "1 eV": 36, "1.25 eV": 32, "1.5 eV": 29, "2 eV": 24, "3 eV": 16, "5 eV": 9.3}, "colour_CIELAB": {"L*": 79, "a*": 0, "b*": 6, "C*": 6}, "sunlight_absorbed_by_an_opaque_piece_percent": 43, "daylight_through_a_10_nm_film_percent": 21, "width_of_hyperbolic_range_eV": 0.0, "absorption_of_a_small_sphere_in_water_um2_per_um3": {"400 to 700 nm": 14, "700 to 1350 nm": 4.3}, "mean_interband_ε2_from_800_to_2500_nm": 37}, "ground_state": {"method": "r²SCAN", "program": "dft", "energy_above_hull_meV_per_atom": 80, "magnetic_order": "none"}, "notes_on_the_results": {"notes": ["The free electrons' plasma energy is 2.95 eV (3.3 along a, 3.0 along b and 2.6 along c). The plasmon is given for light polarised along a, where the crystal conducts best. That polarisation's ε₁ first rises through zero at 1.03 eV, but with an ε₂ of 32 that is too damped to count as a plasmon. The lowest zero that is sharp, or has little loss, is the plasmon at 18.96 eV.", "For light polarised along a, the ε₂ of the transitions between bands is already over 1 at 0.3 eV, the lowest energy that is looked at, so no onset is given. A clear window, in which it stays under 1 just above the plasmon, is looked for only where the plasmon lies under 5 eV.", "At 633 nm, by axis, ε is −2.3 + 20i along a, 2.9 + 33i along b and 2.2 + 20i along c. Depending on the polarisation, it reflects 56% along a, 60% along b and 52% along c, a contrast of 8 points.", "The absorption of a small sphere of it in water has no strong, clear peak between 0.5 and 5 eV, but rises to 55 μm² per μm³ by 5 eV. The sphere's plasmon needs ε₁ near −3.5 and a small ε₂.", "From 1.65 eV to 3.84 eV, ε₁ is negative for one polarisation and positive for another, and that is the widest of several such stretches. But to count as hyperbolic it has to be larger in size than ε₂ in both, and no such range is 0.05 eV wide. Within that stretch it comes nearest at 2.96 eV, where ε is 2.3 + 15i along a, −3.3 + 18i along b and 2.7 + 15i along c."]}, "run_times": {"this_property": ["r²SCAN single point with independent-particle optics (8 atoms, 432 k-points, 216-point k-mesh for the optics, 158 bands, k·p interpolation between the k-points): 3.0 min on 4 vCPUs (Intel Xeon)."]}}